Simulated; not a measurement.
{"formula": "CsScV2S7", "space_group": "C2", "property": "relaxed structure and formation energy", "method": {"name": "r²SCAN+rVV10", "program": "dft"}, "notes": ["The hull is built from a list of measured and predicted phases of these elements, in the same method. Most of those were relaxed by a learned potential and then loosely by DFT, which in a few left the potential's cell as it was.", "In our tests the cohesive energies of 22 transition metals missed by 0.4 eV per atom on average, and a compound carries its elements' errors in proportion.", "A label such as S1 counts that element's sites, in the structure's order.", "Our list of phases has no other structure of this formula, so none was compared.", "The gap in r²SCAN+rVV10 is typically 20 to 30% too narrow, by our tests."], "structure": {"cell": {"a": 8.992, "b": 9.688, "c": 6.654, "beta": 99.18}, "sites": [["Cs", "2a", 0, 0, 0], ["Sc", "2b", 0, 0.6105, 0.5], ["V", "4c", 0.1885, 0.2497, 0.5829], ["S", "2b", 0, 0.0995, 0.5], ["S", "4c", 0.1246, 0.4241, 0.7452], ["S", "4c", 0.1563, 0.6383, 0.2081], ["S", "4c", 0.201, 0.7841, 0.6716]], "relaxed_in": "r²SCAN+rVV10", "before_relaxation": {"source": "a calculated one from the Open Quantum Materials Database", "space_group": "C2", "cell": {"a": 9.047, "b": 9.893, "c": 6.934, "beta": 98.72}, "sites": [["Cs", "2a", 0, 0, 0], ["Sc", "2b", 0, 0.594, 0.5], ["V", "4c", 0.1917, 0.2378, 0.5805], ["S", "2b", 0, 0.0944, 0.5], ["S", "4c", 0.1326, 0.4141, 0.7336], ["S", "4c", 0.1567, 0.625, 0.219], ["S", "4c", 0.1958, 0.7707, 0.6637]]}}, "values": {"formation_energy_eV_per_atom": -1.282, "energy_above_hull_meV_per_atom": 67, "cohesive_energy_eV_per_atom": 4.59, "band_gap_eV": 1.54, "gap_is_direct": false, "least_direct_gap_eV": 1.6, "density_g_per_cm3": 2.93, "volume_Å3_per_atom": 26.01, "magnetic_order": "none", "dimensions_of_bonding": 3, "is_polar": true, "nearest_neighbours_Å": {"V–S": 2.1, "Sc–S": 2.57, "Cs–S": 3.46}, "neighbours": {"Cs": "12 S at 3.46 to 4.21 Å [2 more S at 4.65 Å]", "Sc": "6 S (2 at 2.57, 2 at 2.59 and 2 at 2.60 Å) [ScS₆ octahedron, angles 80 to 108°]", "V": "4 S at 2.10 to 2.24 Å [VS₄ tetrahedron, angles 103 to 119°]", "S1": "2 V at 2.24 Å (99° apart) and 2 Cs at 3.46 Å", "S2": "1 V at 2.13 Å, 1 Sc at 2.57 Å (V–S–Sc 111°) and 1 Cs at 3.60 Å", "S3": "1 V at 2.10 Å, 1 Sc at 2.59 Å (V–S–Sc 87°) and 2 Cs at 3.82 and 3.94 Å", "S4": "1 V at 2.12 Å, 1 Sc at 2.60 Å (V–S–Sc 86°) and 2 Cs at 3.70 and 4.21 Å"}, "shortest_distances_of_other_pairs_Å": {"Sc–V": 3.23, "V–V": 3.39}, "lowest_mixture_of_other_formulas": [{"formula": "VS4", "space_group": "C2/c", "share_of_atoms": 0.303, "formation_energy_eV_per_atom": -0.661, "structure_is_from": "the Materials Project"}, {"formula": "CsSc3S5", "space_group": "Pnma", "share_of_atoms": 0.273, "formation_energy_eV_per_atom": -2.177, "structure_is_from": "OQMD"}, {"formula": "V5S8", "space_group": "C2/m", "share_of_atoms": 0.263, "formation_energy_eV_per_atom": -1.218, "structure_is_from": "the Materials Project"}, {"formula": "Cs3VS4", "space_group": "Pnma", "share_of_atoms": 0.162, "formation_energy_eV_per_atom": -1.453, "structure_is_from": "the Materials Project"}], "energy_above_that_mixture_meV_per_atom": 67}, "notes_on_the_results": {"notes": ["DFT reaches this structure both by itself and after a learned potential has taken the relaxation's first steps. No distortion of lower symmetry was looked for, except any that an order of spins or orbitals brings, so the crystal may be unstable against one.", "Through its 6 S, Sc shares edges with 2 V, and corners with 2 V. Through its 4 S, V shares an edge with 1 Sc, and corners with 1 Sc and 1 V (V–S–V 99°). That count leaves out Cs.", "The formation energy is relative to bcc Cs, hcp Sc (ferromagnetic in r²SCAN+rVV10, unlike the real metal; the moments lower that metal by about 40 meV per Sc atom), bcc V and orthorhombic S₈.", "No moments survive from a start with parallel spins.", "The band gap is indirect, from Γ to the zone-boundary point k = (1, 0, −0.5). The least direct gap lies at Γ. Here k is in the reciprocal axes of the conventional cell."], "on_the_method": {"known_error": "On compounds with a large volume per atom in our tests, it missed measured formation enthalpies by 0.06 eV per atom and volumes by 1.7% on average. Its competing phases and elements may have used any of our builds. Put on one zero, their energies agreed within 0.13 meV per atom in nine of ten, but about one magnetic run in fifty ended in another state."}}, "run_times": {"relaxation_and_ground_state": ["The learned potential PET-OMat, first guess at the structure, which DFT may not use (11 atoms): 9 s on 4 vCPUs (Intel Xeon).", "r²SCAN+rVV10 single point, 2 runs (11 atoms, 36 k-points, spin-polarised): 26 to 41 s each on 4 vCPUs (Intel Xeon).", "r²SCAN+rVV10 single point (11 atoms, 147 k-points): 17 s on 16 vCPUs (Intel Xeon).", "r²SCAN+rVV10 relaxation (11 atoms, 36 k-points, 8 steps): 23 s on 16 vCPUs (Intel Xeon).", "r²SCAN+rVV10 relaxation (11 atoms, 24 k-points, 6 steps): 38 s on 4 vCPUs (Intel Xeon).", "r²SCAN+rVV10 single point with band energies (11 atoms, 36 k-points, bands at 87 k-points): 10 s on 16 vCPUs (Intel Xeon).", "r²SCAN+rVV10 single point with band energies (11 atoms, 36 k-points, bands at 20 k-points): 31 s on 4 vCPUs (Intel Xeon).", "Together these used 23 vCPU-minutes."]}}